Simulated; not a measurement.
{"material": "amorphous SiO₂/largely crystalline HfO₂ with an oxide layer of 50% Be and 50% Ce", "family": "dipole layers between amorphous silica and largely crystalline hafnia", "design": {"dopant": "Be", "codopant": "Ce", "share": 50}, "added_cations_1e14_per_cm2": {"Be": 3.63, "Ce": 3.63}, "method": "Learned potentials made this structure. NEP89 quenched the two films, and PET-MAD relaxed them, and then, with every mass set to 25 u, melted the middle of the stack at 5000 K, held it at 3200 K for 4.5 ps, cooled it to 1400 K in 9 ps and then to 100 K, and relaxed it. r²SCAN at 500 eV (PAW, Γ point, dipole correction) then relaxed it for up to 12 steps, towards 0.12 eV/Å. Atoms tagged 0 stayed where the potentials put them, and those tagged 2 moved as one body. The undoped stacks' and crystalline oxides' values were calculated beforehand in the DFT code, with the same PAW files. A threshold shift is the vacuum step of a blank, which is the same stack with a layer of HfO₂, less this stack's.", "check_against_measurements": "This method missed its check: for six elements, differences between mean shifts were 0.32 V off, where 0.25 was allowed and predicting no change gives 0.44. That supports a large change's direction, and not its size. The other quantities are unchecked. No measured shift was compared for Be. No measured shift was compared for Ce.", "limits": "There is no silicon channel, gate metal or fixed charge, and the layer was put at the interface by hand. The potentials have no explicit long-range electrostatics. PET-MAD's energies favour large dipoles more than r²SCAN's do, so it probably exaggerates differences between layers. The slab's free faces can set its gap. The melt's height is fixed by an assumed volume for each oxide, which the added thickness mostly repeats.", "note": "This is one small glass. Its step scatters from glass to glass by 0.6 to 1.2 V, depending on the layer, so only the mean of many is a prediction. A state's shares are as the DFT code divides it among the atoms, and another division would give other shares.", "zero_of_the_shifts": "The blank only adds HfO₂ to HfO₂, which should shift nothing, yet its vacuum step lies 0.26 ± 0.05 V from that of the stack with no layer, for an unknown cause. So the zero of these shifts is unsure by about that much, and those from the blank were mostly more negative than the measured ones.", "threshold_shift_of_all_cells_V": {"mean": -0.338, "standard_error": 0.061, "cells": 125, "mean_from_the_stack_with_no_layer": -0.088}, "r2SCAN": {"vacuum_step_hafnia_less_silica_eV": -0.41, "slab_gap_eV": 0.573, "highest_filled_state_shares": {"O": 0.95, "Si": 0.0, "Hf": 0.04, "Ce": 0.0, "Be": 0.0}, "lowest_empty_state_shares": {"O": 0.03, "Si": 0.0, "Hf": 0.0, "Ce": 0.97, "Be": 0.0}, "threshold_shift_V": -1.412, "largest_force_left_eV_per_angstrom": 0.07, "dopants": {"Be": {"effective_coordination_number": 3.56, "oxygen_bond_angstrom": 1.61, "share_of_its_oxygens_on_Si": 0.27, "share_of_its_oxygens_on_Hf": 0.73}, "Ce": {"effective_coordination_number": 4.59, "oxygen_bond_angstrom": 2.222, "share_of_its_oxygens_on_Si": 0.21, "share_of_its_oxygens_on_Hf": 0.79}}, "Si_O_Si_bridges": 44, "oxygens_on_one_Si": 9, "O_O_bonds": 0}, "structure_from_the_learned_potentials": {"cell_angstrom": [10.5, 10.5, 29.0], "elements": "O O Si O O O O O O Si Si Si Si O O Si O Si O O O Si Si O O Si O O Si O O O O Si O Si Si O O Si O O O O O O O O Si O O O Si O O O O Si Si Si Si O Si Si O O O O O Si O O Hf O O Hf O Hf Hf O O O Hf Hf O O Hf O Hf O Hf O O O Hf O Hf O O O O O Hf O O O O O O O O O O O O O O O O Hf O O Hf Hf O O O Hf O O Hf Hf O O O Hf O O Hf Hf O Hf Hf Hf O Ce O Be Be Ce O O Ce Be O O Be O O O O Ce O O", "tags": "11001001010010001110111011101010100111100110100101100101011000010011101021212121212121112222221211111221222211121111211111121122221122221221212211111111111111111111", "positions_angstrom": [[9.577, 9.124, 9.804], [4.356, 8.349, 10.126], [0.344, 5.976, 6.412], [9.718, 9.804, 5.6], [4.494, 2.017, 10.366], [4.152, 6.838, 8.098], [7.251, 0.693, 5.484], [0.259, 0.616, 11.713], [0.529, 8.757, 7.719], [8.29, 9.065, 10.773], [0.458, 9.596, 9.091], [3.5, 6.407, 6.671], [4.38, 4.718, 12.017], [6.832, 5.11, 6.962], [0.654, 3.058, 8.143], [5.507, 4.121, 6.83], [7.142, 9.964, 9.978], [8.631, 5.995, 10.729], [7.914, 5.673, 9.305], [6.113, 8.684, 8.104], [1.836, 2.471, 10.281], [5.558, 3.142, 9.833], [5.586, 8.047, 14.066], [4.323, 5.068, 6.215], [1.869, 8.194, 15.308], [1.609, 10.024, 11.839], [3.211, 3.529, 12.064], [5.189, 3.599, 8.338], [0.525, 2.111, 9.422], [5.562, 2.706, 5.958], [0.371, 3.395, 13.224], [8.28, 10.356, 7.688], [9.133, 5.875, 15.178], [6.818, 10.139, 8.371], [4.544, 0.043, 5.568], [8.22, 7.176, 15.515], [3.098, 2.09, 11.197], [2.84, 8.526, 12.304], [8.006, 7.471, 11.099], [5.759, 1.071, 6.121], [3.595, 9.379, 7.719], [5.404, 7.822, 12.456], [7.088, 2.665, 10.013], [9.48, 6.137, 7.341], [2.809, 0.706, 11.982], [8.721, 3.647, 7.692], [3.735, 7.748, 5.709], [1.555, 9.392, 10.3], [0.486, 8.895, 6.085], [9.719, 2.692, 10.175], [10.242, 6.057, 10.877], [1.92, 6.02, 6.889], [4.563, 8.34, 8.523], [7.127, 10.427, 16.438], [1.916, 9.595, 5.64], [5.408, 4.412, 10.835], [0.292, 7.362, 5.515], [4.052, 7.729, 11.586], [9.368, 0.664, 12.572], [8.717, 0.44, 6.216], [3.476, 9.358, 6.09], [0.119, 4.393, 5.933], [10.071, 3.192, 6.927], [8.355, 2.995, 10.988], [9.642, 1.796, 6.215], [0.574, 0.648, 8.715], [3.528, 10.194, 16.174], [1.008, 9.407, 13.282], [4.385, 7.252, 14.803], [8.234, 5.179, 7.829], [8.54, 9.805, 12.204], [5.866, 0.78, 7.718], [6.611, 5.903, 21.989], [6.037, 3.766, 18.681], [4.862, 7.016, 21.698], [5.332, 3.833, 15.224], [6.61, 4.53, 23.461], [4.602, 5.436, 18.617], [1.364, 3.239, 23.089], [8.668, 4.6, 18.079], [3.113, 4.53, 23.46], [6.484, 1.074, 19.925], [8.362, 8.49, 23.085], [5.219, 0.593, 15.652], [1.365, 9.745, 21.502], [8.092, 2.185, 17.896], [6.639, 10.269, 18.478], [3.07, 5.928, 19.899], [3.111, 5.903, 21.986], [3.111, 9.78, 23.461], [10.112, 0.656, 21.985], [10.112, 4.533, 23.462], [3.112, 2.089, 23.516], [6.612, 7.339, 23.514], [2.254, 2.741, 16.892], [1.363, 4.494, 21.505], [10.21, 4.869, 16.526], [10.27, 5.623, 19.897], [0.636, 3.455, 17.976], [1.718, 6.412, 13.675], [1.41, 1.807, 15.18], [8.36, 4.494, 21.506], [8.362, 3.239, 23.088], [8.398, 9.254, 18.334], [10.112, 2.091, 23.513], [3.111, 7.339, 23.511], [4.862, 1.768, 21.698], [10.112, 7.342, 23.513], [8.39, 1.929, 12.196], [6.657, 2.305, 15.303], [5.046, 4.656, 13.476], [8.36, 9.744, 21.501], [5.09, 1.104, 17.747], [10.134, 1.019, 19.849], [3.516, 3.493, 18.43], [1.747, 0.887, 17.633], [8.361, 7.019, 21.697], [9.671, 3.099, 15.582], [6.358, 6.208, 19.605], [4.85, 2.281, 19.488], [10.229, 8.142, 19.607], [0.339, 6.493, 17.483], [8.468, 1.62, 16.061], [6.612, 0.654, 21.988], [3.395, 0.866, 19.809], [1.798, 8.927, 18.535], [10.111, 9.782, 23.454], [1.363, 8.49, 23.085], [4.862, 9.741, 21.504], [1.363, 1.771, 21.698], [3.402, 10.1, 18.229], [1.4, 6.939, 19.096], [4.863, 4.492, 21.503], [6.613, 2.089, 23.514], [6.612, 9.78, 23.46], [4.862, 8.487, 23.087], [9.782, 0.122, 16.854], [8.362, 1.77, 21.697], [3.112, 0.654, 21.989], [2.831, 6.458, 15.712], [1.362, 7.019, 21.696], [10.462, 9.954, 18.758], [10.111, 5.905, 21.989], [4.863, 3.238, 23.087], [5.539, 9.654, 14.351], [10.003, 3.354, 19.694], [4.024, 2.429, 15.531], [8.585, 9.484, 16.689], [7.469, 3.576, 18.186], [8.367, 6.846, 18.969], [9.085, 8.533, 15.62], [5.133, 9.074, 18.511], [1.157, 10.193, 15.44], [1.861, 8.034, 13.585], [9.646, 0.945, 14.179], [1.763, 4.6, 15.938], [0.123, 2.429, 14.439], [3.1, 6.721, 17.65], [7.579, 6.942, 17.011], [4.777, 5.142, 16.534], [6.995, 7.344, 14.459], [1.001, 4.994, 12.301], [8.306, 4.553, 11.534], [3.612, 6.104, 11.603]]}, "structure_after_r2SCAN": {"cell_angstrom": [10.5, 10.5, 29.0], "elements": "O O Si O O O O O O Si Si Si Si O O Si O Si O O O Si Si O O Si O O Si O O O O Si O Si Si O O Si O O O O O O O O Si O O O Si O O O O Si Si Si Si O Si Si O O O O O Si O O Hf O O Hf O Hf Hf O O O Hf Hf O O Hf O Hf O Hf O O O Hf O Hf O O O O O Hf O O O O O O O O O O O O O O O O Hf O O Hf Hf O O O Hf O O Hf Hf O O O Hf O O Hf Hf O Hf Hf Hf O Ce O Be Be Ce O O Ce Be O O Be O O O O Ce O O", "tags": "11001001010010001110111011101010100111100110100101100101011000010011101021212121212121112222221211111221222211121111211111121122221122221221212211111111111111111111", "positions_angstrom": [[9.578, 9.133, 9.802], [4.329, 8.404, 10.106], [0.344, 5.976, 6.412], [9.718, 9.804, 5.6], [4.539, 2.074, 10.406], [4.152, 6.838, 8.098], [7.251, 0.693, 5.484], [0.281, 0.69, 11.602], [0.529, 8.757, 7.719], [8.295, 9.106, 10.776], [0.458, 9.596, 9.091], [3.5, 6.407, 6.671], [4.393, 4.81, 11.969], [6.832, 5.11, 6.962], [0.654, 3.058, 8.143], [5.507, 4.121, 6.83], [7.145, 9.995, 9.978], [8.622, 6.049, 10.712], [7.906, 5.696, 9.296], [6.113, 8.684, 8.104], [1.884, 2.508, 10.226], [5.58, 3.198, 9.837], [5.668, 8.195, 13.98], [4.323, 5.068, 6.215], [1.977, 8.374, 15.233], [1.632, 10.081, 11.791], [3.232, 3.618, 12.03], [5.189, 3.599, 8.338], [0.54, 2.116, 9.431], [5.562, 2.706, 5.958], [0.418, 3.52, 13.069], [8.28, 10.356, 7.688], [9.199, 6.0, 15.067], [6.818, 10.139, 8.371], [4.544, 0.043, 5.568], [8.288, 7.307, 15.404], [3.117, 2.165, 11.185], [2.871, 8.643, 12.302], [7.997, 7.516, 11.098], [5.759, 1.071, 6.121], [3.595, 9.379, 7.719], [5.451, 7.945, 12.38], [7.113, 2.743, 10.019], [9.48, 6.137, 7.341], [2.811, 0.782, 11.966], [8.721, 3.647, 7.692], [3.735, 7.748, 5.709], [1.57, 9.392, 10.282], [0.486, 8.895, 6.085], [9.746, 2.753, 10.166], [10.233, 6.137, 10.809], [1.92, 6.02, 6.889], [4.563, 8.34, 8.523], [7.262, 10.585, 16.302], [1.916, 9.595, 5.64], [5.401, 4.516, 10.77], [0.292, 7.362, 5.515], [4.064, 7.826, 11.582], [9.422, 0.732, 12.516], [8.717, 0.44, 6.216], [3.476, 9.358, 6.09], [0.119, 4.393, 5.933], [10.071, 3.192, 6.927], [8.39, 3.063, 10.983], [9.642, 1.796, 6.215], [0.574, 0.648, 8.715], [3.651, 10.38, 16.033], [0.976, 9.491, 13.208], [4.464, 7.42, 14.725], [8.234, 5.179, 7.829], [8.584, 9.868, 12.19], [5.866, 0.78, 7.718], [6.676, 6.033, 21.84], [6.152, 3.898, 18.51], [4.927, 7.146, 21.549], [5.483, 4.011, 15.147], [6.674, 4.66, 23.312], [4.671, 5.578, 18.494], [1.428, 3.369, 22.94], [8.784, 4.742, 17.936], [3.177, 4.66, 23.311], [6.579, 1.23, 19.789], [8.427, 8.62, 22.936], [5.358, 0.768, 15.531], [1.429, 9.875, 21.354], [8.236, 2.324, 17.788], [6.759, 10.436, 18.338], [3.129, 6.046, 19.757], [3.175, 6.033, 21.838], [3.176, 9.91, 23.312], [10.177, 0.786, 21.836], [10.176, 4.663, 23.313], [3.177, 2.219, 23.367], [6.677, 7.469, 23.365], [2.398, 2.922, 16.742], [1.428, 4.624, 21.356], [10.306, 5.021, 16.406], [10.351, 5.751, 19.74], [0.749, 3.597, 17.858], [1.712, 6.555, 13.633], [1.56, 1.998, 15.007], [8.425, 4.624, 21.358], [8.427, 3.369, 22.94], [8.499, 9.384, 18.192], [10.177, 2.221, 23.364], [3.176, 7.469, 23.363], [4.927, 1.898, 21.55], [10.177, 7.472, 23.364], [8.41, 1.982, 12.178], [6.803, 2.476, 15.203], [5.101, 4.782, 13.405], [8.425, 9.874, 21.352], [5.218, 1.256, 17.611], [10.219, 1.168, 19.695], [3.625, 3.651, 18.299], [1.889, 1.075, 17.456], [8.426, 7.149, 21.549], [9.812, 3.246, 15.464], [6.442, 6.327, 19.5], [4.952, 2.43, 19.372], [10.313, 8.265, 19.477], [0.483, 6.639, 17.335], [8.604, 1.765, 15.944], [6.676, 0.784, 21.84], [3.483, 1.026, 19.649], [1.888, 9.111, 18.396], [10.176, 9.912, 23.306], [1.428, 8.62, 22.936], [4.926, 9.871, 21.355], [1.428, 1.901, 21.549], [3.521, 10.253, 18.088], [1.5, 7.112, 18.964], [4.928, 4.622, 21.354], [6.677, 2.219, 23.366], [6.677, 9.91, 23.311], [4.927, 8.617, 22.939], [9.913, 0.256, 16.726], [8.426, 1.9, 21.549], [3.176, 0.784, 21.84], [2.919, 6.622, 15.639], [1.426, 7.149, 21.548], [10.538, 10.079, 18.634], [10.176, 6.035, 21.84], [4.928, 3.368, 22.938], [5.658, 9.804, 14.244], [10.132, 3.5, 19.562], [4.172, 2.613, 15.43], [8.689, 9.638, 16.557], [7.594, 3.709, 18.055], [8.431, 6.99, 18.866], [9.153, 8.654, 15.509], [5.259, 9.241, 18.371], [1.315, 10.401, 15.329], [1.854, 8.168, 13.568], [9.77, 1.068, 14.098], [1.868, 4.756, 15.827], [0.23, 2.576, 14.306], [3.218, 6.933, 17.557], [7.645, 7.046, 16.895], [4.813, 5.303, 16.418], [7.07, 7.464, 14.342], [1.057, 5.162, 12.223], [8.322, 4.616, 11.533], [3.614, 6.203, 11.608]]}, "run_times": ["melt and quench of 2 cells with the learned potential PET-MAD, 64 runs (164 atoms): 2,115 to 5,025 s each on 4 vCPUs (AMD EPYC, Intel Xeon).", "r²SCAN relaxation, 128 runs (164 atoms): 393 to 2,494 s each on 16 vCPUs (AMD EPYC, Intel Xeon).", "HSE06 single point, 4 runs (164 atoms): 397 to 763 s each on 16 vCPUs (AMD EPYC)."]}